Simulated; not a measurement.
{"formula": "Cs2GaSb2", "space_group": "Pnma", "property": "spin–orbit splittings at the band edges", "method": {"name": "r²SCAN with spin–orbit coupling", "program": "dft", "known_error": "In our tests on 11 semiconductors with no atom heavier than tellurium, r²SCAN's split-off energies were typically 5% under the measured ones (in Carrier and Wei, arXiv:cond-mat/0403409), while its gaps are usually too narrow, and its spin splittings have had only one test against measurement (Sakano et al., arXiv:1205.3005)."}, "notes": ["The bands, and so the gap, were made self-consistent with spin–orbit coupling, with no atom moved.", "The crystal has an inversion, which with time reversal keeps every level twofold, so no band's spins are split.", "Coordinates of k are in the reciprocal axes of the conventional cell.", "The remaining notes are on the crystal's structure and ground state.", "Without spin–orbit coupling, a narrow gap in r²SCAN+rVV10 of a compound of Sb, Te, Hg or Tl can be too wide as well as too narrow."], "structure": {"cell": {"a": 18.035, "b": 11.115, "c": 8.343}, "sites": [["Cs", "8d", 0.1304, 0.0323, 0.1223], ["Cs", "8d", 0.138, 0.056, 0.6301], ["Ga", "4c", 0.4206, 0.25, 0.3607], ["Ga", "4c", 0.4219, 0.25, 0.8914], ["Sb", "4c", 0.0122, 0.25, 0.3723], ["Sb", "4c", 0.2804, 0.25, 0.3], ["Sb", "4c", 0.2815, 0.25, 0.952], ["Sb", "4c", 0.4961, 0.25, 0.6248]], "relaxed_in": "r²SCAN+rVV10", "starting_structure": "a measured one from the Crystallography Open Database"}, "values": {"r²SCAN_gap_without_the_coupling_eV": 1.2, "r²SCAN_gap_with_the_coupling_eV": 1.19, "valence_top_at": "near k = (0, 0.02, 0.19)", "conduction_bottom_at": "near k = (0, 0, 0.12)", "valence_spin_splitting_meV": 0, "valence_spin_splitting_coefficient_α_eV_Å": 0, "conduction_spin_splitting_meV": 0, "conduction_spin_splitting_coefficient_α_eV_Å": 0}, "ground_state": {"method": "r²SCAN+rVV10", "program": "dft", "energy_above_hull_meV_per_atom": 0, "magnetic_order": "none"}, "notes_on_the_results": {"notes": ["Without the coupling, neither edge is a threefold level that lies clear of the other bands, so no split-off energy is given."]}, "run_times": {"this_property": ["r²SCAN single point (40 atoms, 8 k-points): 3 s on one H100 GPU.", "r²SCAN single point (40 atoms, 24 k-points): 20 s on 16 vCPUs (AMD EPYC).", "r²SCAN single point with band energies, 2 runs (40 atoms, 8 k-points): 4 s (bands at 23 k-points) and 4 s (bands at 34 k-points) on one H100 GPU.", "r²SCAN single point with band energies, 2 runs (40 atoms, 8 k-points): 70 s (bands at 7 k-points) and 74 s (bands at 15 k-points) on 4 vCPUs (Intel Xeon 6975P-C).", "r²SCAN+SOC single point with band energies (40 atoms, 8 k-points, with a search for the band edges over many further k-points): 2.7 min on 16 vCPUs (Intel Xeon).", "Together these used 59 vCPU-minutes and 11 s of an H100."]}}